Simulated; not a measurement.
{"material": "amorphous Ge₂₈Si₂₀Te₃₀Se₂₂", "nominal_atomic_percent": {"Ge": 28.0, "Se": 22.0, "Si": 20.0, "Te": 30.0}, "how_its_cells_were_made": "A learned potential (a NEP) cooled 6 melts of about 100 atoms (starting temperature 1200 K) at 0.7 K/ps, under 0.3 GPa, and another, PET-MAD, annealed them. VASP, in r²SCAN+rVV10 without spin, then relaxed each glass's atoms and volume at 0 K. The melts were cooled under a load, which was chosen to bring six trial glasses near their measured densities. So fast a quench leaves more disorder than a real glass has, and the composition may really crystallise or unmix.", "cell": "Number 5 of 6. One cell's values scatter about the glass's.", "atoms_in_the_cell": {"Ge": 28, "Se": 22, "Si": 20, "Te": 30}, "structure": {"method": "A learned potential's quench, last relaxed in r²SCAN+rVV10 by our DFT code.", "cubic_cell_side_angstrom": 14.254, "positions_angstrom": {"Ge": [[10.33, 12.37, 1.76], [7.64, 0.44, 13.92], [3.31, 1.64, 13.22], [1.88, 14.01, 7.01], [5.97, 11.43, 7.42], [10.08, 8.54, 0.83], [7.28, 10.04, 3.45], [4.73, 7.44, 6.5], [7.93, 7.67, 3.88], [12.85, 12.13, 2.47], [11.08, 12.85, 6.95], [12.43, 10.68, 6.32], [5.41, 9.05, 8.3], [11.99, 8.45, 7.51], [10.78, 4.58, 13.15], [6.44, 6.2, 5.24], [11.96, 11.52, 10.29], [3.22, 9.06, 5.27], [1.25, 0.97, 0.36], [14.18, 11.34, 9.12], [3.15, 5.91, 10.18], [8.43, 1.67, 11.81], [2.14, 2.24, 3.59], [2.34, 13.7, 10.7], [11.5, 6.68, 0.03], [11.17, 2.93, 6.88], [6.15, 9.73, 1.32], [5.23, 0.04, 13.47]], "Se": [[5.52, 5.04, 10.24], [14.05, 7.58, 8.56], [4.69, 7.97, 2.39], [4.24, 3.5, 0.26], [5.59, 4.44, 3.82], [10.86, 9.4, 9.66], [8.41, 10.37, 6.69], [1.91, 6.62, 14.13], [7.47, 8.34, 9.41], [8.3, 12.16, 9.91], [2.05, 10.12, 7.14], [0.51, 12.23, 0.89], [2.78, 9.87, 0.0], [10.68, 0.31, 2.69], [11.33, 2.68, 0.21], [7.67, 5.28, 7.15], [5.48, 0.61, 4.97], [5.35, 7.08, 13.12], [0.59, 3.5, 13.96], [8.39, 1.33, 7.31], [1.14, 9.19, 3.88], [5.1, 12.11, 12.4]], "Si": [[13.14, 3.54, 1.33], [4.85, 2.99, 9.61], [11.1, 9.78, 4.43], [8.81, 1.25, 3.48], [7.11, 8.04, 14.18], [0.53, 10.73, 5.52], [8.77, 10.13, 8.98], [12.07, 5.23, 11.21], [3.77, 7.83, 0.33], [7.89, 3.25, 6.17], [9.38, 11.25, 3.69], [7.75, 0.2, 5.39], [4.18, 3.26, 7.27], [5.72, 2.86, 5.49], [12.89, 5.61, 8.31], [14.02, 12.26, 12.99], [4.59, 11.25, 0.23], [9.05, 12.44, 5.68], [2.33, 4.6, 0.84], [10.38, 13.04, 9.35]], "Te": [[13.98, 0.47, 12.44], [13.02, 4.75, 5.99], [10.51, 5.72, 9.28], [8.9, 8.57, 12.59], [6.28, 1.02, 10.39], [12.41, 0.65, 6.11], [1.97, 4.92, 3.28], [2.66, 2.47, 10.75], [13.7, 1.83, 3.08], [9.7, 3.47, 4.39], [0.16, 14.1, 9.02], [3.98, 13.46, 8.37], [12.71, 9.42, 2.47], [12.79, 5.86, 2.15], [8.29, 6.44, 1.57], [13.76, 3.87, 9.94], [7.31, 2.1, 1.65], [13.03, 7.31, 12.24], [10.61, 1.11, 10.34], [8.34, 4.24, 12.32], [3.02, 5.6, 7.34], [5.14, 11.02, 4.8], [1.28, 10.96, 11.38], [4.33, 13.33, 1.57], [3.61, 8.59, 10.07], [1.86, 2.38, 6.48], [10.2, 7.47, 5.09], [11.71, 11.35, 12.87], [8.38, 12.24, 14.22], [1.38, 13.01, 4.65]]}}, "density": {"method": "The volume that VASP's r²SCAN+rVV10 gave after the learned potential's quench.", "known_error": "It was about 4% under the measured density in 32 chalcogenide glasses and films.", "g_per_cm3": 4.68}, "thermal_conductivity": {"method": "Calculated by the harmonic theory of Allen and Feldman, in r²SCAN+rVV10 without spin, by our plane-wave PAW DFT code. That relaxed the cell's atoms again at its volume, to 0.003 eV/Å, and found its force constants by perturbation theory, at 300 eV and Γ. They were interpolated to 4×4×4 wavevectors, with the long-ranged forces of the Born charges. A mode's diffusivity sums its couplings to the others by the heat flux, and we gave that sum's delta function a Gaussian's standard deviation of 0.42 meV, which is four spacings of the lower half of the modes. The modes have Bose–Einstein statistics, and the structure is frozen at every temperature. Anharmonicity, the long free paths of sound waves, any electrons' heat and a film's interfaces are left out.", "known_error": "It usually reads low, and it failed its check on changes. For about 35 chalcogenide glasses and films at room temperature, it gave a median of about 0.75 of the measured value, and 0.6 to 1.15 for eight in ten. Most bulk selenides read about 0.7, as did Ge₂Sb₂Te₅, the best-measured film, while one laboratory's films and two Te-rich glasses mostly read high. It followed the changes among bulk Ge–Ga–Se glasses, but among like tellurides it did worse than assuming none. Other temperatures are unchecked, and many such glasses soften or crystallise below 600 K.", "at_300_k_w_per_m_k": 0.163, "along_x_y_and_z_at_300_k_w_per_m_k": [0.176, 0.161, 0.152], "by_temperature_w_per_m_k": {"100 K": 0.148, "150 K": 0.156, "200 K": 0.16, "250 K": 0.162, "300 K": 0.163, "400 K": 0.164, "500 K": 0.165, "600 K": 0.165}}, "dielectric_response": {"method": "Perturbation theory in r²SCAN+rVV10 by our DFT code, on one shifted k-point, with the ions' part from the harmonic modes at Γ. One soft mode can dominate that part in a cell.", "known_error": "These weren't checked against measurements, and defect levels in a quenched cell's gap can inflate them. In 99 chalcogenide cells the electronic constant was a median 6% above that of a method in VASP, and the static one 9%. In this cell, the program warned that the k-points may be too few for this response.", "electronic_dielectric_constant": 11.1, "static_dielectric_constant": 16.8, "mean_born_charges_e": {"Ge": 1.48, "Se": -1.6, "Si": 1.73, "Te": -1.36}}, "run_times": ["r²SCAN+rVV10 relaxation, perturbation theory with a field and Allen–Feldman sums in our DFT code (100 atoms): 874 s on 16 vCPUs (AMD EPYC)."]}